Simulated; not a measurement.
{"formula": "Cs5BrCl4", "space_group": "I4/m", "property": "orbital make-up of the electronic states", "method": {"name": "r²SCAN+rVV10, with Löwdin's projections of the states", "program": "our DFT code", "known_error": "In our tests on 61 crystals, our DFT code and VASP agreed within 0.05 eV on a centre and 1 point on a share nine times in ten, but another choice of orbitals often changes a share by 10 to 60% of itself, and typically moves a centre by 0.1 eV, or by 0.3 for an early metal's d and 0.7 for a metal's p."}, "notes": ["Our DFT code projects the states on free atoms' orbitals, made orthogonal by Löwdin's method, and our own script averages over energy, so counts and shares are approximate.", "A shell's centre is the mean energy of the middle 80% of its filled states, over all its element's atoms, and its marks are the means around their 10% and 90% points. Its count includes its share of the bonds, so a formally empty shell has one too.", "Energies are from the valence-band top, and states are counted down to −17 eV. A shell may have gaps between its marks, so its centre is a mean and needn't be a level. Weight in a distant band can pull a mark far out, and the centre too.", "The shares of the highest filled and the lowest empty state are means over any states that are degenerate with them. Those within 0.3 eV can differ, since a flatter band nearby can outweigh that state.", "The empty d shell of Cs isn't projected on, so the other atoms' shares take in part of that weight.", "These states are calculated without spin–orbit coupling, which would split Br 4p and Cs 5p.", "The remaining notes are on the crystal's structure and ground state.", "The gap of a halide in r²SCAN+rVV10 is typically 25 to 35% too narrow, by our tests."], "caution": "Some of these results are doubtful; see the notes after them.", "values": {"filled_shells": {"Cs 5p": {"electrons_per_atom": 6.0, "centre_eV": -6.16, "lower_mark_eV": -6.3, "upper_mark_eV": -6.0}, "Br 4p": {"electrons_per_atom": 5.8, "centre_eV": -0.28, "lower_mark_eV": -0.7, "upper_mark_eV": -0.1}, "Cl 3p": {"electrons_per_atom": 5.8, "centre_eV": -0.59, "lower_mark_eV": -0.8, "upper_mark_eV": -0.4}}, "shares_within_0.3_eV_of_the_valence_band_top_percent": {"Br 4p": 78, "Cl 3p": 17, "the rest": 5}, "shares_within_0.3_eV_of_the_conduction_band_bottom_percent": {"Cl 3p": 1, "the rest": 99}, "shares_of_the_highest_filled_state_percent": {"Br 4p": 94, "the rest": 6}, "shares_of_the_lowest_empty_state_percent": {"the rest": 100}}, "structure": {"cell": {"a": 11.039, "c": 6.992}, "sites": [["Cs", "2a", 0, 0, 0], ["Cs", "8h", 0.1924, 0.3969, 0], ["Br", "2b", 0, 0, 0.5], ["Cl", "8h", 0.1033, 0.7, 0]], "relaxed_in": "r²SCAN+rVV10", "starting_structure": "a calculated one from the Alexandria database"}, "ground_state": {"method": "r²SCAN+rVV10", "program": "our DFT code", "energy_above_hull_meV_per_atom": 42, "magnetic_order": "none"}, "notes_on_the_results": {"notes": ["The highest energy at which Cs 5p holds most of the states is −6.00 eV, and the next band begins 5.00 eV above that.", "The rest of the states lies in shells that aren't named, such as most elements' outer s, or in no orbital, as between the atoms. At the conduction-band bottom it is so large that the named shells are a poor description. Most metals' empty p shells aren't projected on, so their neighbours' counts and shares take in part of that weight."]}, "run_times": {"this_property": ["Our DFT code, r²SCAN+rVV10 single point with density of states (10 atoms, 5×5×5 k-mesh, 10×10×10 k-mesh for the density of states): 52 s on 16 vCPUs (Intel Xeon)."]}}